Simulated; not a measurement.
{"formula": "YH3", "space_group": "P6_3cm", "property": "second-order optical susceptibility", "method": {"name": "r²SCAN perturbation theory to third order, for the electrons at low frequency with the ions held", "program": "The DFT code, with our own scripts for the figures over directions", "known_error": "The error of these figures isn't known, since our tests against measurement counted no such run."}, "notes": ["The response has local fields but no excitons, and keeps r²SCAN's own gap, which is about 0.1 eV on its k-mesh, though a mesh can miss the band edges."], "caution": "Some of these results are doubtful; see the notes after them.", "structure": {"cell": {"a": 6.331, "c": 6.607}, "sites": [["Y", "6c", 0.3292, 0, 0], ["H", "2a", 0, 0, 0.0651], ["H", "4b", "1/3", "2/3", 0.4545], ["H", "6c", 0.3001, 0, 0.3403], ["H", "6c", 0.3571, 0, 0.6586]], "relaxed_in": "r²SCAN", "starting_structure": "a calculated one from the Materials Project"}, "values": {"powder_d_pm_per_V": null, "largest_d_with_pump_and_harmonic_polarised_alike_pm_per_V": null}, "ground_state": {"method": "r²SCAN", "program": "dft", "energy_above_hull_meV_per_atom": 0, "magnetic_order": "none"}, "notes_on_the_results": {"notes": ["This run failed a check, so its figures are only in these notes, as calculated, and aren't given as values. In r²SCAN the gap is only 0.14 eV, under our limit of 0.3 eV, below which a response of third order may be far off. In r²SCAN the least direct gap is only 0.14 eV, under our limit of 0.7 eV, below which a response of third order depends strongly on the gap, and may not be converged.", "d = χ⁽²⁾/2 in pm/V, with x along a and z along c: d₃₃ = +6.95, d₃₁ = +0.51, and symmetry gives the rest.", "Kurtz and Perry's root mean square over orientations, as for a powder, is 3.14 pm/V. With the pump and its harmonic polarised alike, d reaches 6.95 pm/V, along c.", "The electrons' refractive index at low frequency is 2.614 for light polarised across c and 2.552 along it. Miller's ratio, the powder's d over the cube of the mean susceptibility of 5.73, is 0.017 pm/V. The run bounds its own numerical error at 0.04 pm/V in an entry of d.", "A vibration at Γ is imaginary, at 263i cm⁻¹, so in r²SCAN the crystal would distort, unless zero-point motion or heat holds it. The values are for the structure as it stands.", "The remaining notes are on the crystal's structure and ground state.", "In r²SCAN, a gap as narrow as this crystal's is often half the real one, or less."]}, "run_times": {"this_property": ["r²SCAN DFPT Raman tensors and χ⁽²⁾ with their ground state (24 atoms, 4×4×4 k-mesh, 448-point k-mesh for the density and further k-points of its own for the field's response): 19 min on 16 vCPUs (AMD EPYC)."]}}